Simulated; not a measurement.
{"subject": "A step of wet etching: the Si–O bond of Si(CH=CH₂)(OH)₂–OSiH₃, attacked in water by HF with H₃O⁺, with 3 further water molecules", "context": "The cluster is a free molecule that stands for one site of a low-k film or a silane's monolayer, with no lattice to hold it. The etchant is met in acidified HF. Clusters and etchants are crossed systematically, so this needn't be a workable etch, and one step's rate isn't a film's etch rate.", "cluster_smiles": "C=C[Si:1](O)(O)[O:2][SiH3]", "etchant_smiles": "[FH:3].[OH3+]", "numbered_atoms": "1 is the centre, 2 leaves it, and 3 or an atom like it attacks. Protons on N, O, S and halogens are free to move, so the names are of the starting forms.", "total_charge": 1, "method": {"search": "A learned potential (OrbMol-v2), with a correction for the solvent that we fitted to DFT, searched at random for the complexes, intermediates and saddles, with protons passing directly or by way of the other molecules. It kept only paths on which the named etchant breaks the named bond, though a water may bind the centre too, and which leave the cluster's other bonds whole. So an attack by another of the molecules, on another bond or on a capping group may be faster. Most of that search ran on a quicker network that we taught to copy the potential, which then refined the lowest. All structures are closed shells, so no path by way of radicals, or of the solid's own electrons and holes, was searched.", "structures_and_vibrations": "B3LYP-D4 in PySCF, in a C-PCM continuum of water with SMD's radii (but at least 2 Å for metals), then converged the lowest candidates, followed each saddle downhill to both its ends by relaxations in short steps, and gave the vibrations, by differences of its forces. Its basis is def2-SVP on H to F, and def2-TZVP on heavier atoms without the main groups' f functions, with diffuse functions on N, chalcogens and halogens. Every structure, vibration and energy here is from DFT or beyond. ", "energies": "Final energies are single points by PySCF, in the def2-TZVPD basis with density fitting, in SMD's continuum of water at 25 °C, with SMD18's radii for Br and I and at least 2 Å for each metal. Elements past Kr have def2's scalar-relativistic core potentials, and there is no other relativity, no spin–orbit coupling and no counterpoise correction. The second continuum is C-PCM, with 1.2 times the van der Waals radii (1.32 Å for H, and at least 2.4 Å for metals) and no surface tensions. The values in a vacuum are on the same structures. There most ions with two or more negative charges don't bind their last electrons, which only the basis holds in. CCSD(T) is a composite estimate of its basis limit in a vacuum, with ωB97M-V's solvation energy added: Hartree–Fock in quadruple zeta, MP2's correlation extrapolated from triple and quadruple zeta (both by PySCF), and Psi4's DLPNO-CCSD(T) less its local MP2 in triple zeta, with its normal cut-offs, but for a tight one on pairs and looser ones on triples. The bases are jun-cc-pV(n+d)Z for H, B to F and Al to Cl, cc-pwCVnZ for the d block, and aug-cc-pwCVnZ less its highest diffuse shell for the heavier p block, with core potentials from Cu on. The d block's outer cores and the heavier p block's d shells are correlated, and other cores are frozen. On 14 small reactions of ours, the local approximation was 0.014 eV (0.6% of their mean size) from canonical CCSD(T) on average, and at most 0.04 eV (3%), and bound every complex a little too weakly.", "charges_and_bond_orders": "Charges, Wiberg's bond orders (both in intrinsic atomic orbitals) and frontier levels are ωB97M-V's in SMD. Atoms are numbered by their lines in that point's own structure, and angles are in degrees.", "free_energies": "A free energy adds to each method's energy the zero-point and thermal terms of a rigid rotor and harmonic oscillator, with Grimme's free-rotor entropy for soft modes, at 1 mol/L. Each state is the lowest arrangement that was found for it, with no symmetry number or entropy of conformers, so values are for one bond. Changes of conformer and of hydrogen bonds, the moves of protons away from an intermediate's centre or within the reactants' and products' complexes, and a metal's uptake of water are all taken to be fast.", "barriers_and_rates": "The barrier is the largest rise in free energy along the path, from the separate reactants, their complex, or any intermediate that is reached before that rise's top. B3LYP-D4, with estimated thermal terms, judges which minima off the path are so reached. But where such a minimum seemed deep enough to raise the barrier, and its way in lay within about 30 kJ/mol of that top, ωB97M-V at 25 °C settles it for all methods. Every method's barrier is along the path that is lowest by ωB97M-V, which needn't be its own lowest. Rates are Eyring's, with no tunnelling or recrossing. The continuum is that of pure water at 25 °C at every temperature, which is a rough stand-in for a hot or concentrated bath, and its own entropy is counted in the energy. Bringing molecules together costs a gas's entropy here, so a barrier from the separate reactants probably grows too fast with temperature, by roughly 15 kJ/mol in 100 K, and these rates give no reliable activation energy."}, "known_errors": "These calculations missed their check against measurements, in every method. On 31 measured rates of molecules in water, ωB97M-V's barriers are 13 kJ/mol (17%) off on average, which is over a hundredfold in rate. It orders 49 of 53 clearly different pairs of molecules' rates rightly, but its differences are about as far off as the measured ones are large. Against 19 etch rates of Si, Ge and their compounds, each taken as one site's barrier, it's 27 kJ/mol (30%) off, and orders only 16 of 21 clear pairs rightly, so it doesn't predict selectivities. Its 22 activation energies are 30 kJ/mol (51%) too low on average. No molecule tested an oxidation, fluoride's attack on Si, or any bond of Si or Ge but Si–O, and nothing tested HfO₂, ZrO₂, a low-k film or any III–V compound but AlN. For Si–O bonds, ωB97M-V's barriers are 13 kJ/mol (19%) too high on average for four methylsiloxanes with H₃O⁺ and OH⁻, but 30 (30%) too low against six etch rates of silica. In our own tests, three new searches in place of the one, with an earlier and less thorough way of following them up, moved 102 barriers by 4 kJ/mol (6%) on average, 13 of them by over 10, and by at most 26. Converging and vibrating the structures again in a triple-zeta basis on every atom moved 21 smaller cases' barriers by 1.2 kJ/mol (1.4%) on average, and by at most 4. The forces leave out the grid's response. Adding it, on a finer grid, moved 34 structures' free energies by 0.3 kJ/mol on average (0.4% of a typical barrier), and by at most 3.", "separate_reactants": {"about": "The zero of every level is the cluster alone at 1 mol/L, and the etchant together with its waters at 1 mol/L, each in the continuum. That leaves out the coming together of HF and H₃O⁺ from a dilute bath, whose free energy is +21 kJ/mol by ωB97M-V at 1 mol/L, from three waters round each.", "cluster": {"centre": "Si3", "centre's_charge": 1.85, "centre's_neighbours": [{"atoms": "Si3–O6", "group": "O(Si), which leaves", "length_ang": 1.632, "bond_order": 0.72, "charge": -1.02, "hydrogen_bonds_accepted": 0}, {"atoms": "Si3–C2", "group": "CH(C)", "length_ang": 1.841, "bond_order": 0.78, "charge": -0.62, "angle_from_the_leaving_atom": 110}, {"atoms": "Si3–O4", "group": "OH", "length_ang": 1.647, "bond_order": 0.74, "charge": -0.91, "hydrogen_bonds_accepted": 0, "angle_from_the_leaving_atom": 108}, {"atoms": "Si3–O5", "group": "OH", "length_ang": 1.642, "bond_order": 0.76, "charge": -0.91, "hydrogen_bonds_accepted": 0, "angle_from_the_leaving_atom": 112}], "highest_filled_eV": -10.318, "lowest_empty_eV": 0.797}, "etchant_with_its_waters": {"molecules": "HF + H₃O⁺ + 3 H₂O", "highest_filled_eV": -12.274, "imaginary_modes_counted_as_real_per_cm": ["30i"]}}, "mechanism": "associative: the centre takes a new group, and the bond breaks afterwards", "lowest_path_found": [{"point": "the reactants' complex", "molecules": "Si₂C₂H₈O₃ + HF + H₃O⁺ + 3 H₂O", "free_energy_at_25_C_kJ_per_mol": {"ωB97M-V": 20.8, "PBE0-D3(BJ)": 15.3, "r²SCAN-D4": 17.5, "LC-ωPBE-D3(BJ)": 20.9, "ωB97M-V in C-PCM": 14.8}, "energy_without_thermal_terms_by_ωB97M-V_kJ_per_mol": -42.4, "centre": "Si3", "centre's_charge": 1.84, "centre's_neighbours": [{"atoms": "Si3–O6", "group": "O(Si), which leaves", "length_ang": 1.619, "bond_order": 0.75, "charge": -1.01, "hydrogen_bonds_accepted": 0}, {"atoms": "Si3–C2", "group": "CH(C)", "length_ang": 1.837, "bond_order": 0.79, "charge": -0.62, "angle_from_the_leaving_atom": 110}, {"atoms": "Si3–O4", "group": "OH", "length_ang": 1.641, "bond_order": 0.74, "charge": -0.88, "hydrogen_bonds_accepted": 1, "angle_from_the_leaving_atom": 107}, {"atoms": "Si3–O5", "group": "OH", "length_ang": 1.666, "bond_order": 0.69, "charge": -0.86, "hydrogen_bonds_accepted": 1, "angle_from_the_leaving_atom": 111}]}, {"point": "saddle 1", "what": "Between the two ends of its descents, Si3–F8 forms and H30 moves from F8 to O11.", "unstable_mode_per_cm": "166i", "that_mode_mostly_changes": ["Si3–F8", "F8–H30"], "free_energy_at_25_C_kJ_per_mol": {"ωB97M-V": 61.4, "PBE0-D3(BJ)": 66.7, "r²SCAN-D4": 60.8, "LC-ωPBE-D3(BJ)": 68.7, "ωB97M-V in C-PCM": 78.3}, "energy_without_thermal_terms_by_ωB97M-V_kJ_per_mol": -15.8, "centre": "Si3", "centre's_charge": 1.8, "centre's_neighbours": [{"atoms": "Si3–O6", "group": "O(Si), which leaves", "length_ang": 1.682, "bond_order": 0.64, "charge": -1.04, "hydrogen_bonds_accepted": 0}, {"atoms": "Si3–C2", "group": "CH(C)", "length_ang": 1.861, "bond_order": 0.76, "charge": -0.6, "angle_from_the_leaving_atom": 102}, {"atoms": "Si3–O4", "group": "OH", "length_ang": 1.658, "bond_order": 0.74, "charge": -0.91, "hydrogen_bonds_accepted": 0, "angle_from_the_leaving_atom": 98}, {"atoms": "Si3–O5", "group": "OH", "length_ang": 1.693, "bond_order": 0.66, "charge": -0.84, "hydrogen_bonds_accepted": 1, "angle_from_the_leaving_atom": 96}, {"atoms": "Si3–F8", "group": "F", "length_ang": 2.138, "bond_order": 0.23, "charge": -0.61, "hydrogen_bonds_accepted": 1, "angle_from_the_leaving_atom": 174}], "other_changing_bonds": [{"atoms": "F8–H30", "length_ang": 1.268, "bond_order": 0.3}, {"atoms": "O11–H30", "length_ang": 1.104, "bond_order": 0.53}]}, {"point": "intermediate 1", "what": "an adduct", "molecules": "Si₂C₂H₈O₃F⁻ + 2 H₃O⁺ + 2 H₂O", "free_energy_at_25_C_kJ_per_mol": {"ωB97M-V": 44.7, "PBE0-D3(BJ)": 48.6, "r²SCAN-D4": 43.0, "LC-ωPBE-D3(BJ)": 46.8, "ωB97M-V in C-PCM": 50.3}, "energy_without_thermal_terms_by_ωB97M-V_kJ_per_mol": -21.0, "centre": "Si3", "centre's_charge": 1.81, "centre's_neighbours": [{"atoms": "Si3–O6", "group": "O(Si), which leaves", "length_ang": 1.784, "bond_order": 0.49, "charge": -0.99, "hydrogen_bonds_accepted": 1}, {"atoms": "Si3–C2", "group": "CH(C)", "length_ang": 1.871, "bond_order": 0.76, "charge": -0.6, "angle_from_the_leaving_atom": 95}, {"atoms": "Si3–O4", "group": "OH", "length_ang": 1.678, "bond_order": 0.71, "charge": -0.9, "hydrogen_bonds_accepted": 0, "angle_from_the_leaving_atom": 89}, {"atoms": "Si3–O5", "group": "OH", "length_ang": 1.734, "bond_order": 0.59, "charge": -0.79, "hydrogen_bonds_accepted": 1, "angle_from_the_leaving_atom": 86}, {"atoms": "Si3–F8", "group": "F", "length_ang": 1.741, "bond_order": 0.48, "charge": -0.66, "hydrogen_bonds_accepted": 0, "angle_from_the_leaving_atom": 172}]}, {"point": "saddle 2", "what": "Between the two ends of its descents, H27 moves from O9 to O6.", "unstable_mode_per_cm": "425i", "that_mode_mostly_changes": ["O9–H27", "O6–H27"], "free_energy_at_25_C_kJ_per_mol": {"ωB97M-V": 45.0, "PBE0-D3(BJ)": 49.4, "r²SCAN-D4": 44.1, "LC-ωPBE-D3(BJ)": 47.1, "ωB97M-V in C-PCM": 47.2}, "energy_without_thermal_terms_by_ωB97M-V_kJ_per_mol": -18.3, "centre": "Si3", "centre's_charge": 1.82, "centre's_neighbours": [{"atoms": "Si3–O6", "group": "OH(Si), which leaves", "length_ang": 1.856, "bond_order": 0.42, "charge": -0.9, "hydrogen_bonds_accepted": 0}, {"atoms": "Si3–C2", "group": "CH(C)", "length_ang": 1.866, "bond_order": 0.76, "charge": -0.6, "angle_from_the_leaving_atom": 94}, {"atoms": "Si3–O4", "group": "OH", "length_ang": 1.672, "bond_order": 0.72, "charge": -0.89, "hydrogen_bonds_accepted": 0, "angle_from_the_leaving_atom": 86}, {"atoms": "Si3–O5", "group": "OH", "length_ang": 1.711, "bond_order": 0.63, "charge": -0.82, "hydrogen_bonds_accepted": 1, "angle_from_the_leaving_atom": 85}, {"atoms": "Si3–F8", "group": "F", "length_ang": 1.72, "bond_order": 0.5, "charge": -0.65, "hydrogen_bonds_accepted": 0, "angle_from_the_leaving_atom": 173}], "other_changing_bonds": [{"atoms": "O6–H27", "length_ang": 1.17, "bond_order": 0.45}, {"atoms": "O9–H27", "length_ang": 1.245, "bond_order": 0.38}]}, {"point": "intermediate 2", "what": "an adduct", "molecules": "Si₂C₂H₉O₃F + H₃O⁺ + 3 H₂O", "free_energy_at_25_C_kJ_per_mol": {"ωB97M-V": 38.4, "PBE0-D3(BJ)": 44.6, "r²SCAN-D4": 41.4, "LC-ωPBE-D3(BJ)": 43.6, "ωB97M-V in C-PCM": 38.4}, "energy_without_thermal_terms_by_ωB97M-V_kJ_per_mol": -42.5, "centre": "Si3", "centre's_charge": 1.81, "centre's_neighbours": [{"atoms": "Si3–O6", "group": "OH(Si), which leaves", "length_ang": 1.936, "bond_order": 0.35, "charge": -0.85, "hydrogen_bonds_accepted": 0}, {"atoms": "Si3–C2", "group": "CH(C)", "length_ang": 1.861, "bond_order": 0.78, "charge": -0.6, "angle_from_the_leaving_atom": 93}, {"atoms": "Si3–O4", "group": "OH", "length_ang": 1.681, "bond_order": 0.69, "charge": -0.87, "hydrogen_bonds_accepted": 1, "angle_from_the_leaving_atom": 83}, {"atoms": "Si3–O5", "group": "OH", "length_ang": 1.689, "bond_order": 0.67, "charge": -0.85, "hydrogen_bonds_accepted": 1, "angle_from_the_leaving_atom": 84}, {"atoms": "Si3–F8", "group": "F", "length_ang": 1.699, "bond_order": 0.52, "charge": -0.64, "hydrogen_bonds_accepted": 0, "angle_from_the_leaving_atom": 174}]}, {"point": "saddle 3", "what": "Between the two ends of its descents, Si3–O6 breaks.", "unstable_mode_per_cm": "97i", "that_mode_mostly_changes": ["Si3–O6"], "free_energy_at_25_C_kJ_per_mol": {"ωB97M-V": 36.9, "PBE0-D3(BJ)": 45.4, "r²SCAN-D4": 41.5, "LC-ωPBE-D3(BJ)": 46.1, "ωB97M-V in C-PCM": 33.4}, "energy_without_thermal_terms_by_ωB97M-V_kJ_per_mol": -37.1, "note": "By ωB97M-V, with the thermal terms, it lies under a neighbouring minimum, and so is no barrier from that side.", "centre": "Si3", "centre's_charge": 1.85, "centre's_neighbours": [{"atoms": "Si3–O6", "group": "OH(Si), which leaves", "length_ang": 2.372, "bond_order": 0.16, "charge": -0.87, "hydrogen_bonds_accepted": 0}, {"atoms": "Si3–C2", "group": "CH(C)", "length_ang": 1.845, "bond_order": 0.8, "charge": -0.61, "angle_from_the_leaving_atom": 83}, {"atoms": "Si3–O4", "group": "OH", "length_ang": 1.659, "bond_order": 0.72, "charge": -0.87, "hydrogen_bonds_accepted": 1, "angle_from_the_leaving_atom": 77}, {"atoms": "Si3–O5", "group": "OH", "length_ang": 1.664, "bond_order": 0.7, "charge": -0.85, "hydrogen_bonds_accepted": 1, "angle_from_the_leaving_atom": 78}, {"atoms": "Si3–F8", "group": "F", "length_ang": 1.647, "bond_order": 0.59, "charge": -0.61, "hydrogen_bonds_accepted": 0, "angle_from_the_leaving_atom": 175}]}, {"point": "the products' complex", "molecules": "SiC₂H₅O₂F + SiH₄O + H₃O⁺ + 3 H₂O", "free_energy_at_25_C_kJ_per_mol": {"ωB97M-V": 9.9, "PBE0-D3(BJ)": 10.9, "r²SCAN-D4": 10.7, "LC-ωPBE-D3(BJ)": 18.0, "ωB97M-V in C-PCM": 15.1}, "energy_without_thermal_terms_by_ωB97M-V_kJ_per_mol": -64.8, "centre": "Si3", "centre's_charge": 1.88, "centre's_neighbours": [{"atoms": "Si3–O6", "group": "OH(Si), which leaves", "length_ang": 4.178, "bond_order": 0, "charge": -0.89, "hydrogen_bonds_accepted": 1}, {"atoms": "Si3–C2", "group": "CH(C)", "length_ang": 1.835, "bond_order": 0.79, "charge": -0.63}, {"atoms": "Si3–O4", "group": "OH", "length_ang": 1.639, "bond_order": 0.76, "charge": -0.89, "hydrogen_bonds_accepted": 1}, {"atoms": "Si3–O5", "group": "OH", "length_ang": 1.625, "bond_order": 0.79, "charge": -0.93, "hydrogen_bonds_accepted": 0}, {"atoms": "Si3–F8", "group": "F", "length_ang": 1.622, "bond_order": 0.61, "charge": -0.59, "hydrogen_bonds_accepted": 0}]}], "barrier": {"at_25_C_kJ_per_mol": {"ωB97M-V": 61.4, "PBE0-D3(BJ)": 66.7, "r²SCAN-D4": 60.8, "LC-ωPBE-D3(BJ)": 68.7, "ωB97M-V in C-PCM": 78.3}, "range_over_the_methods_kJ_per_mol": 17.5, "that_range_as_percent_of_ωB97M-V's_barrier": 29, "by_ωB97M-V_it_runs": "from the separate reactants to saddle 1", "its_parts_by_ωB97M-V_kJ_per_mol": {"energy_in_a_vacuum": -2.7, "the_continuum": -13.1, "zero_point_energy": 18.6, "thermal_enthalpy": -2.7, "minus_T_times_entropy": 61.3}, "the_same_rise_by_the_structures'_B3LYP-D4_kJ_per_mol": 70.0}, "rates": [{"celsius": 25, "barrier_by_ωB97M-V_kJ_per_mol": 61.4, "log10_of_the_rate_per_second_with_1_mol_per_L_of_etchant_with_its_parts_together": {"ωB97M-V": 2.0, "PBE0-D3(BJ)": 1.1, "r²SCAN-D4": 2.1, "LC-ωPBE-D3(BJ)": 0.7, "ωB97M-V in C-PCM": -0.9}}, {"celsius": 80, "barrier_by_ωB97M-V_kJ_per_mol": 72.8, "log10_of_the_rate_per_second_with_1_mol_per_L_of_etchant_with_its_parts_together": {"ωB97M-V": 2.1, "PBE0-D3(BJ)": 1.3, "r²SCAN-D4": 2.2, "LC-ωPBE-D3(BJ)": 1.0, "ωB97M-V in C-PCM": -0.4}}], "another_path": {"mechanism": "associative: the centre takes a new group, and the bond breaks afterwards", "points": ["the reactants' complex", {"point": "saddle 4", "what": "Between the two ends of its descents, Si3–F8 forms, H21 moves from F8 to O11, H23 moves from O10 to O5 and H27 moves from O11 to O9.", "unstable_mode_per_cm": "210i", "that_mode_mostly_changes": ["Si3–F8", "F8–H21", "O11–H21"], "free_energy_at_25_C_kJ_per_mol": {"ωB97M-V": 67.2, "PBE0-D3(BJ)": 69.0, "r²SCAN-D4": 62.3, "LC-ωPBE-D3(BJ)": 70.5, "ωB97M-V in C-PCM": 70.9}, "energy_without_thermal_terms_by_ωB97M-V_kJ_per_mol": -4.0, "centre": "Si3", "centre's_charge": 1.79, "centre's_neighbours": [{"atoms": "Si3–O6", "group": "O(Si), which leaves", "length_ang": 1.634, "bond_order": 0.71, "charge": -1.01, "hydrogen_bonds_accepted": 0}, {"atoms": "Si3–C2", "group": "CH(C)", "length_ang": 1.849, "bond_order": 0.8, "charge": -0.6, "angle_from_the_leaving_atom": 121}, {"atoms": "Si3–O4", "group": "OH", "length_ang": 1.669, "bond_order": 0.72, "charge": -0.87, "hydrogen_bonds_accepted": 1, "angle_from_the_leaving_atom": 114}, {"atoms": "Si3–O5", "group": "OH", "length_ang": 1.734, "bond_order": 0.58, "charge": -0.83, "hydrogen_bonds_accepted": 1, "angle_from_the_leaving_atom": 95}, {"atoms": "Si3–F8", "group": "F", "length_ang": 2.164, "bond_order": 0.22, "charge": -0.61, "hydrogen_bonds_accepted": 1, "angle_from_the_leaving_atom": 83}], "other_changing_bonds": [{"atoms": "O5–H23", "length_ang": 1.398, "bond_order": 0.26}, {"atoms": "F8–H21", "length_ang": 1.249, "bond_order": 0.31}, {"atoms": "O9–H27", "length_ang": 1.532, "bond_order": 0.19}, {"atoms": "O10–H23", "length_ang": 1.079, "bond_order": 0.56}, {"atoms": "O11–H21", "length_ang": 1.118, "bond_order": 0.51}, {"atoms": "O11–H27", "length_ang": 1.031, "bond_order": 0.64}]}, {"point": "intermediate 3", "what": "an adduct", "molecules": "Si₂C₂H₉O₃F + H₃O⁺ + 3 H₂O", "free_energy_at_25_C_kJ_per_mol": {"ωB97M-V": 20.1, "PBE0-D3(BJ)": 28.0, "r²SCAN-D4": 24.0, "LC-ωPBE-D3(BJ)": 28.4, "ωB97M-V in C-PCM": 21.0}, "energy_without_thermal_terms_by_ωB97M-V_kJ_per_mol": -58.2, "centre": "Si3", "centre's_charge": 1.81, "centre's_neighbours": [{"atoms": "Si3–O6", "group": "O(Si), which leaves", "length_ang": 1.655, "bond_order": 0.7, "charge": -1.02, "hydrogen_bonds_accepted": 0}, {"atoms": "Si3–C2", "group": "CH(C)", "length_ang": 1.86, "bond_order": 0.78, "charge": -0.61, "angle_from_the_leaving_atom": 122}, {"atoms": "Si3–O4", "group": "OH", "length_ang": 1.693, "bond_order": 0.67, "charge": -0.84, "hydrogen_bonds_accepted": 1, "angle_from_the_leaving_atom": 117}, {"atoms": "Si3–O5", "group": "OH₂", "length_ang": 1.962, "bond_order": 0.36, "charge": -0.7, "hydrogen_bonds_accepted": 0, "angle_from_the_leaving_atom": 84}, {"atoms": "Si3–F8", "group": "F", "length_ang": 1.701, "bond_order": 0.51, "charge": -0.63, "hydrogen_bonds_accepted": 0, "angle_from_the_leaving_atom": 94}]}, {"point": "saddle 5", "what": "Between the two ends of its descents, H26 moves from O9 to O6.", "unstable_mode_per_cm": "394i", "that_mode_mostly_changes": ["O6–H26", "O9–H26"], "free_energy_at_25_C_kJ_per_mol": {"ωB97M-V": 42.1, "PBE0-D3(BJ)": 47.5, "r²SCAN-D4": 41.8, "LC-ωPBE-D3(BJ)": 44.6, "ωB97M-V in C-PCM": 41.4}, "energy_without_thermal_terms_by_ωB97M-V_kJ_per_mol": -22.6, "centre": "Si3", "centre's_charge": 1.82, "centre's_neighbours": [{"atoms": "Si3–O6", "group": "O(Si), which leaves", "length_ang": 1.821, "bond_order": 0.46, "charge": -0.93, "hydrogen_bonds_accepted": 1}, {"atoms": "Si3–C2", "group": "CH(C)", "length_ang": 1.863, "bond_order": 0.77, "charge": -0.6, "angle_from_the_leaving_atom": 94}, {"atoms": "Si3–O4", "group": "OH₂", "length_ang": 1.745, "bond_order": 0.55, "charge": -0.72, "hydrogen_bonds_accepted": 0, "angle_from_the_leaving_atom": 86}, {"atoms": "Si3–O5", "group": "OH", "length_ang": 1.668, "bond_order": 0.73, "charge": -0.89, "hydrogen_bonds_accepted": 0, "angle_from_the_leaving_atom": 87}, {"atoms": "Si3–F8", "group": "F", "length_ang": 1.71, "bond_order": 0.5, "charge": -0.65, "hydrogen_bonds_accepted": 0, "angle_from_the_leaving_atom": 172}], "other_changing_bonds": [{"atoms": "O6–H26", "length_ang": 1.259, "bond_order": 0.36}, {"atoms": "O9–H26", "length_ang": 1.162, "bond_order": 0.46}]}, {"point": "intermediate 4", "what": "an adduct", "molecules": "Si₂C₂H₁₀O₃F⁺ + 4 H₂O", "free_energy_at_25_C_kJ_per_mol": {"ωB97M-V": 38.3, "PBE0-D3(BJ)": 46.1, "r²SCAN-D4": 41.9, "LC-ωPBE-D3(BJ)": 42.5, "ωB97M-V in C-PCM": 32.2}, "energy_without_thermal_terms_by_ωB97M-V_kJ_per_mol": -28.2, "centre": "Si3", "centre's_charge": 1.83, "centre's_neighbours": [{"atoms": "Si3–O6", "group": "OH(Si), which leaves", "length_ang": 1.901, "bond_order": 0.38, "charge": -0.85, "hydrogen_bonds_accepted": 0}, {"atoms": "Si3–C2", "group": "CH(C)", "length_ang": 1.856, "bond_order": 0.78, "charge": -0.61, "angle_from_the_leaving_atom": 93}, {"atoms": "Si3–O4", "group": "OH", "length_ang": 1.66, "bond_order": 0.73, "charge": -0.89, "hydrogen_bonds_accepted": 0, "angle_from_the_leaving_atom": 84}, {"atoms": "Si3–O5", "group": "OH₂", "length_ang": 1.728, "bond_order": 0.57, "charge": -0.73, "hydrogen_bonds_accepted": 0, "angle_from_the_leaving_atom": 85}, {"atoms": "Si3–F8", "group": "F", "length_ang": 1.689, "bond_order": 0.52, "charge": -0.64, "hydrogen_bonds_accepted": 0, "angle_from_the_leaving_atom": 172}]}, {"point": "saddle 6", "what": "Between the two ends of its descents, H25 moves from O5 to O10.", "unstable_mode_per_cm": "266i", "that_mode_mostly_changes": ["O5–H25", "O10–H25"], "free_energy_at_25_C_kJ_per_mol": {"ωB97M-V": 37.6, "PBE0-D3(BJ)": 44.4, "r²SCAN-D4": 39.5, "LC-ωPBE-D3(BJ)": 41.2, "ωB97M-V in C-PCM": 35.0}, "energy_without_thermal_terms_by_ωB97M-V_kJ_per_mol": -24.7, "note": "By ωB97M-V, with the thermal terms, it lies under a neighbouring minimum, and so is no barrier from that side.", "centre": "Si3", "centre's_charge": 1.83, "centre's_neighbours": [{"atoms": "Si3–O6", "group": "OH(Si), which leaves", "length_ang": 1.935, "bond_order": 0.36, "charge": -0.85, "hydrogen_bonds_accepted": 0}, {"atoms": "Si3–C2", "group": "CH(C)", "length_ang": 1.859, "bond_order": 0.77, "charge": -0.61, "angle_from_the_leaving_atom": 92}, {"atoms": "Si3–O4", "group": "OH", "length_ang": 1.665, "bond_order": 0.72, "charge": -0.89, "hydrogen_bonds_accepted": 0, "angle_from_the_leaving_atom": 83}, {"atoms": "Si3–O5", "group": "OH", "length_ang": 1.696, "bond_order": 0.64, "charge": -0.8, "hydrogen_bonds_accepted": 1, "angle_from_the_leaving_atom": 85}, {"atoms": "Si3–F8", "group": "F", "length_ang": 1.696, "bond_order": 0.52, "charge": -0.64, "hydrogen_bonds_accepted": 0, "angle_from_the_leaving_atom": 174}], "other_changing_bonds": [{"atoms": "O5–H25", "length_ang": 1.254, "bond_order": 0.36}, {"atoms": "O10–H25", "length_ang": 1.159, "bond_order": 0.46}]}, "intermediate 2", "saddle 3", "the products' complex"], "barrier_at_25_C_kJ_per_mol": {"ωB97M-V": 67.2, "PBE0-D3(BJ)": 69.0, "r²SCAN-D4": 62.3, "LC-ωPBE-D3(BJ)": 70.5, "ωB97M-V in C-PCM": 70.9}}, "net_reaction": {"about": "That bond's reaction with the neutral reagent, between separate molecules in the continuum with no explicit water, each at 1 mol/L but for water, which is pure. Against eight measured equilibria, ωB97M-V's net reactions are 28 kJ/mol (109%) too favourable for the four in which HF replaces a borate's OH, and 6 (47%) off on average for the rest. Against the NBS tables (Wagman et al., J. Phys. Chem. Ref. Data 11, Suppl. 2, 1982), ωB97M-V in SMD hydrates a lone HF 14 kJ/mol (43%) too weakly, and a water 4 kJ/mol (16%) too strongly, which by itself makes the side with HF too high.", "smiles": "C=C[Si](O)(O)O[SiH3] + F >> C=C[Si](O)(O)F + O[SiH3]", "free_energy_at_25_C_kJ_per_mol": {"ωB97M-V": -32.1, "PBE0-D3(BJ)": -29.7, "r²SCAN-D4": -34.4, "LC-ωPBE-D3(BJ)": -28.5, "CCSD(T)": -30.1, "ωB97M-V in C-PCM": -28.8}, "energy_without_thermal_terms_by_ωB97M-V_kJ_per_mol": -26.3}, "other_saddles_or_held_points": {"about": "These are the structures' own B3LYP-D4 energies, with no thermal terms, above the reactants' complex. None is on the paths above.", "list": [{"between": ["intermediate 3", "intermediate 1"], "is_a_saddle": true, "energy_kJ_per_mol": 43.7, "changing_bonds_ang": ["O–H 1.21", "O–H 1.20"]}, {"between": ["the reactants' complex", "intermediate 2"], "is_a_saddle": true, "energy_kJ_per_mol": 60.6, "changing_bonds_ang": ["Si–F 1.82", "O–H 1.22", "O–H 1.21"]}]}, "starts_in_the_search": 8686, "series": ["Si(OH)₂R–OSiH₃, in which what changes is the group R on the centre", "Si(CH=CH₂)(OH)₂–OSiH₃ with each etchant"], "structures_ang": {"the separate cluster": ["C -1.118 0.999 1.695", "C -0.711 -0.279 1.630", "Si 0.383 -0.947 0.309", "O 1.824 -1.505 0.879", "O -0.372 -2.251 -0.342", "O 0.685 0.202 -0.809", "Si 0.195 1.122 -2.082", "H -1.760 1.365 2.504", "H -0.826 1.739 0.941", "H -1.037 -0.968 2.422", "H 2.472 -0.868 1.216", "H 0.104 -2.807 -0.979", "H 0.325 2.551 -1.716", "H 1.055 0.826 -3.252", "H -1.219 0.820 -2.415"], "the reactants' complex": ["C -0.754 2.676 3.016", "C -1.133 1.630 2.263", "Si -0.031 0.785 1.060", "O -0.591 0.793 -0.482", "O 0.113 -0.832 1.433", "O 1.423 1.496 1.031", "Si 3.028 1.560 0.664", "F 2.128 -1.604 -2.072", "O -2.895 -0.447 -1.092", "O -1.687 -2.863 -1.567", "O 0.516 -2.667 -0.371", "O 1.169 0.528 -2.478", "H -1.437 3.157 3.725", "H 0.257 3.094 2.954", "H -2.159 1.252 2.367", "H -1.463 0.368 -0.699", "H 0.313 -1.098 2.344", "H 3.755 2.075 1.847", "H 3.226 2.474 -0.484", "H 3.522 0.206 0.319", "H 1.174 -2.288 -1.029", "H -3.370 -0.063 -1.848", "H -3.536 -0.447 -0.362", "H 0.720 0.559 -3.339", "H -2.237 -3.586 -1.224", "H -2.199 -2.032 -1.403", "H 0.388 -1.975 0.357", "H -0.406 -2.770 -0.863", "H 0.463 0.664 -1.786", "H 1.703 -0.648 -2.280"], "saddle 1": ["C 1.831 -0.567 -1.886", "C 1.544 0.174 -0.803", "Si 1.158 -0.544 0.870", "O 2.065 -0.049 2.166", "O -0.434 -1.033 1.172", "O 1.786 -2.099 0.741", "Si 3.215 -2.876 0.910", "F 0.250 1.362 1.208", "O -1.375 0.737 -2.195", "O -2.516 -0.339 -0.099", "O -1.152 2.586 -0.262", "O -3.479 1.907 0.897", "H 1.842 -1.662 -1.853", "H 2.066 -0.109 -2.854", "H 1.552 1.264 -0.916", "H 1.869 0.853 2.459", "H -0.500 -1.998 1.257", "H 3.460 -3.233 2.332", "H 3.168 -4.123 0.107", "H 4.344 -2.037 0.432", "H -2.055 2.522 0.158", "H -2.161 -0.004 -0.984", "H -1.778 0.818 -3.075", "H -4.341 2.205 0.560", "H -1.678 -0.593 0.456", "H -2.953 0.455 0.342", "H -0.502 0.321 -2.324", "H -1.215 2.041 -1.095", "H -3.527 1.997 1.864", "H -0.483 2.024 0.413"], "intermediate 1": ["C 1.605 1.197 -2.177", "C 1.040 2.134 -1.398", "Si 0.621 1.970 0.418", "O 1.802 2.021 1.609", "O -1.043 1.781 0.867", "O 0.712 0.189 0.443", "Si 1.666 -0.829 1.327", "F 0.370 3.687 0.557", "O -0.878 -0.919 -1.164", "O 0.471 -2.647 -2.511", "O -2.653 -1.975 0.481", "O -1.952 -0.057 2.158", "H 1.838 0.195 -1.803", "H 1.863 1.393 -3.224", "H 0.851 3.113 -1.857", "H 2.020 2.912 1.918", "H -1.525 2.610 1.012", "H 1.423 -0.708 2.784", "H 1.296 -2.204 0.901", "H 3.107 -0.622 1.046", "H -2.716 0.257 2.673", "H 1.243 -2.936 -1.998", "H -1.568 -1.392 -0.611", "H -1.536 0.801 1.541", "H -0.350 -1.609 -1.705", "H 0.840 -2.261 -3.322", "H -0.217 -0.451 -0.503", "H -2.473 -2.877 0.795", "H -2.276 -0.796 1.557", "H -3.580 -1.978 0.186"], "saddle 2": ["C 1.626 1.219 -2.185", "C 1.025 2.144 -1.420", "Si 0.592 2.006 0.390", "O 1.766 1.928 1.578", "O -1.052 1.807 0.819", "O 0.663 0.152 0.388", "Si 1.636 -0.855 1.307", "F 0.422 3.709 0.564", "O -0.864 -0.904 -1.157", "O 0.565 -2.660 -2.564", "O -2.692 -1.970 0.578", "O -1.979 -0.056 2.161", "H 1.893 0.229 -1.803", "H 1.882 1.415 -3.233", "H 0.805 3.112 -1.890", "H 2.045 2.782 1.938", "H -1.538 2.636 0.951", "H 1.361 -0.705 2.751", "H 1.262 -2.224 0.878", "H 3.067 -0.624 1.015", "H -2.740 0.270 2.675", "H 1.351 -2.917 -2.054", "H -1.543 -1.391 -0.631", "H -1.593 0.747 1.569", "H -0.356 -1.576 -1.696", "H 0.920 -2.267 -3.377", "H -0.076 -0.362 -0.360", "H -2.517 -2.859 0.932", "H -2.303 -0.814 1.560", "H -3.628 -1.971 0.315"], "intermediate 2": ["C 3.408 0.556 0.023", "C 2.706 1.013 -1.026", "Si 0.863 0.970 -1.281", "O 0.159 -0.141 -2.326", "O -0.165 1.832 -0.253", "O 0.631 -0.450 0.015", "Si 0.808 -2.107 -0.273", "F 0.880 2.210 -2.443", "O -2.511 -0.716 -1.737", "O -2.474 0.801 0.304", "O 0.404 0.123 2.468", "O -2.308 -0.412 2.614", "H 2.938 0.048 0.871", "H 4.495 0.681 0.084", "H 3.270 1.523 -1.818", "H 0.170 0.122 -3.259", "H -0.296 2.756 -0.520", "H 1.918 -2.314 -1.222", "H 1.125 -2.696 1.046", "H -0.454 -2.669 -0.793", "H 0.552 -0.166 1.011", "H -1.574 -0.606 -2.030", "H -2.567 0.126 -0.478", "H -2.607 -1.662 -1.539", "H -2.447 0.298 1.181", "H -1.564 1.237 0.164", "H 0.564 1.065 2.638", "H -0.552 -0.021 2.659", "H -2.496 -1.366 2.615", "H -2.875 -0.034 3.307"], "saddle 3": ["C 3.622 1.517 -0.840", "C 2.515 0.972 -0.309", "Si 0.834 1.219 -1.028", "O 0.254 0.151 -2.158", "O -0.344 1.803 -0.008", "O 0.312 -0.702 0.263", "Si 0.666 -2.259 -0.213", "F 1.058 2.538 -1.987", "O -2.398 -0.699 -1.949", "O -2.654 0.584 0.241", "O 0.089 -0.232 2.897", "O -2.528 -0.895 2.311", "H 3.592 2.145 -1.736", "H 4.611 1.351 -0.397", "H 2.620 0.352 0.587", "H 0.399 0.408 -3.083", "H -0.485 2.764 -0.041", "H -0.414 -2.777 -1.080", "H 1.949 -2.276 -0.952", "H 0.777 -3.096 1.007", "H 0.281 -0.512 1.237", "H -1.465 -0.441 -2.135", "H -1.777 1.081 0.221", "H -2.923 -0.322 -2.672", "H -2.647 0.027 -0.628", "H -2.626 -0.054 1.056", "H 0.645 -0.760 3.492", "H 0.218 0.690 3.171", "H -1.609 -0.736 2.633", "H -2.568 -1.841 2.100"], "the products' complex": ["C -2.448 -0.003 2.013", "C -1.304 -0.691 2.156", "Si 0.350 0.101 2.118", "O 1.381 -0.882 1.306", "O 0.370 1.636 1.585", "O -1.502 -0.174 -1.617", "Si -3.084 -0.651 -1.479", "F 0.910 0.237 3.635", "O 2.079 0.507 -1.767", "O 3.631 0.372 0.335", "O 0.732 -1.643 -1.254", "O 0.051 1.930 -1.093", "H -3.427 -0.493 2.051", "H -2.455 1.080 1.849", "H -1.360 -1.777 2.313", "H 2.259 -0.510 1.048", "H 0.223 1.818 0.623", "H -3.187 -1.885 -0.666", "H -3.659 -0.908 -2.824", "H -3.826 0.459 -0.840", "H -0.769 -0.833 -1.530", "H 2.742 0.528 -1.003", "H -0.663 1.278 -1.330", "H 1.621 -0.400 -1.698", "H 3.852 1.210 0.776", "H 4.474 -0.095 0.218", "H 0.913 -1.623 -0.285", "H 0.929 -2.539 -1.569", "H -0.169 2.771 -1.524", "H 1.336 1.180 -1.546"], "saddle 4": ["C -1.577 -3.534 -0.509", "C -1.947 -2.261 -0.297", "Si -0.772 -0.921 0.199", "O -1.065 -0.045 1.588", "O 0.552 -1.837 0.844", "O 0.125 -0.132 -0.916", "Si 1.123 -0.180 -2.211", "F -2.338 0.376 -0.542", "O 0.678 3.137 -0.124", "O 2.546 -0.562 1.562", "O -1.510 2.468 -1.277", "O 1.138 1.520 2.083", "H -0.542 -3.869 -0.388", "H -2.298 -4.299 -0.821", "H -3.000 -1.997 -0.446", "H -1.842 0.531 1.524", "H 0.338 -2.507 1.512", "H 0.328 -0.247 -3.461", "H 2.017 -1.363 -2.139", "H 1.940 1.056 -2.213", "H -1.902 1.483 -0.923", "H 0.884 2.593 0.673", "H 1.718 -1.166 1.222", "H 1.416 2.985 -0.735", "H 3.160 -0.422 0.818", "H 2.128 0.342 1.807", "H -0.635 2.715 -0.793", "H -2.162 3.161 -1.078", "H 1.225 1.941 2.953", "H 0.275 1.035 2.086"], "intermediate 3": ["C 1.777 -2.439 -2.337", "C 0.836 -1.901 -1.544", "Si 1.172 -0.679 -0.183", "O 0.990 0.979 -0.473", "O -0.758 -0.676 0.167", "O 1.295 -1.150 1.399", "Si 2.519 -1.440 2.462", "F 2.855 -0.591 -0.415", "O -0.674 2.570 0.651", "O -2.625 2.720 -0.955", "O -2.299 0.160 -1.880", "O -1.474 0.766 2.392", "H 2.836 -2.183 -2.235", "H 1.524 -3.160 -3.123", "H -0.201 -2.214 -1.712", "H 1.819 1.427 -0.707", "H -1.353 -0.370 -0.570", "H 1.895 -1.843 3.745", "H 3.396 -2.536 1.981", "H 3.334 -0.220 2.680", "H -2.401 0.766 2.682", "H -1.470 2.689 -0.010", "H 0.010 1.970 0.177", "H -1.015 2.007 1.411", "H -2.512 3.377 -1.660", "H -2.586 1.837 -1.397", "H -3.098 -0.372 -2.027", "H -1.797 0.096 -2.710", "H -0.945 0.631 3.196", "H -1.048 -0.222 0.997"], "saddle 5": ["C 2.858 1.261 0.923", "C 2.532 0.371 -0.027", "Si 1.041 0.461 -1.140", "O -0.086 -0.871 -1.104", "O 0.698 1.769 -2.118", "O -0.024 1.233 0.120", "Si -1.025 2.562 -0.049", "F 1.842 -0.373 -2.400", "O 0.016 0.269 2.339", "O -2.395 -0.849 -0.093", "O -1.996 -1.411 2.571", "O 0.042 -3.012 -2.520", "H 3.797 1.191 1.485", "H 2.206 2.103 1.178", "H 3.249 -0.434 -0.234", "H 0.019 -1.694 -1.698", "H 1.052 1.720 -3.017", "H -1.991 2.377 -1.153", "H -0.244 3.803 -0.242", "H -1.761 2.647 1.235", "H 0.915 -3.435 -2.481", "H 0.858 -0.200 2.471", "H -0.727 -0.400 2.461", "H -2.351 -1.101 0.860", "H -2.951 -1.522 -0.517", "H 0.000 0.710 1.265", "H -1.028 -0.848 -0.661", "H -1.767 -2.330 2.785", "H -2.665 -1.150 3.226", "H -0.110 -2.846 -3.465"], "intermediate 4": ["C 2.956 -1.006 -0.897", "C 2.426 0.226 -0.838", "Si 1.323 0.891 0.498", "O 1.690 0.831 2.116", "O -0.274 1.374 0.047", "O 0.535 -0.808 0.819", "Si 0.246 -1.547 2.317", "F 1.834 2.489 0.300", "O -0.205 -2.122 -1.186", "O -2.404 0.164 0.507", "O -2.862 -1.583 -1.537", "O -0.963 3.700 -0.752", "H 3.662 -1.292 -1.685", "H 2.716 -1.779 -0.161", "H 2.733 0.948 -1.606", "H 2.091 1.627 2.493", "H -0.485 2.329 -0.265", "H 1.522 -1.942 2.944", "H -0.539 -0.651 3.186", "H -0.544 -2.750 1.973", "H -3.469 -2.323 -1.368", "H 0.299 -1.833 -1.963", "H -1.156 -1.951 -1.396", "H -0.736 4.406 -0.124", "H -1.164 0.836 0.230", "H -3.134 0.800 0.569", "H 0.220 -1.340 -0.029", "H -2.643 -0.450 -0.232", "H -0.525 3.955 -1.581", "H -3.153 -1.200 -2.380"], "saddle 6": ["C 2.980 -0.981 -0.861", "C 2.427 0.240 -0.807", "Si 1.286 0.900 0.505", "O 1.640 0.820 2.130", "O -0.290 1.322 0.043", "O 0.542 -0.857 0.827", "Si 0.301 -1.620 2.316", "F 1.820 2.501 0.337", "O -0.207 -2.149 -1.219", "O -2.369 0.184 0.497", "O -2.861 -1.451 -1.503", "O -0.997 3.717 -0.802", "H 3.700 -1.255 -1.641", "H 2.745 -1.760 -0.128", "H 2.731 0.966 -1.573", "H 2.035 1.616 2.514", "H -0.474 2.257 -0.271", "H 1.597 -1.962 2.935", "H -0.521 -0.773 3.201", "H -0.435 -2.858 1.973", "H -3.504 -2.157 -1.324", "H 0.310 -1.856 -1.986", "H -1.146 -1.932 -1.427", "H -0.645 4.446 -0.267", "H -1.365 0.717 0.273", "H -3.075 0.848 0.576", "H 0.231 -1.372 -0.017", "H -2.612 -0.421 -0.271", "H -0.686 3.902 -1.703", "H -3.159 -1.031 -2.327"]}, "run_times": ["search by a learned potential (OrbMol-v2) plus a model of solvation (30 atoms): 778 s on 32 vCPUs (AMD EPYC).", "convergence of saddles, with the descents to their ends, by B3LYP-D4 in C-PCM water, in PySCF, 9 runs (30 atoms): 448 to 1,328 s each on 8 vCPUs (AMD EPYC, Intel Xeon).", "relaxation of the lowest candidates by B3LYP-D4 in C-PCM water, in PySCF, 7 runs (30 atoms): 85 to 851 s each on 8 vCPUs (AMD EPYC, Intel Xeon).", "vibrations by B3LYP-D4 in C-PCM water, in PySCF, 12 runs (30 atoms): 432 to 910 s each on 32 vCPUs (AMD EPYC, Intel Xeon).", "def2-TZVPD single points in PySCF, in four functionals in SMD water, and in ωB97M-V also in C-PCM and a vacuum, 15 runs (30 atoms): 569 to 780 s each on 8 vCPUs (AMD EPYC, Intel Xeon).", "search by a learned potential (OrbMol-v2) plus a model of solvation, 3 runs (11 to 15 atoms): 30 to 392 s each on 16 vCPUs (AMD EPYC).", "relaxation of the lowest candidates by B3LYP-D4 in C-PCM water, in PySCF, 5 runs (2 to 15 atoms): 12 to 187 s each on 4 vCPUs (AMD EPYC, Intel Xeon).", "vibrations by B3LYP-D4 in C-PCM water, in PySCF (15 atoms): 150 s on 16 vCPUs (Intel Xeon).", "vibrations by B3LYP-D4 in C-PCM water, in PySCF, 4 runs (2 to 15 atoms): 7 to 311 s each on 4 vCPUs (AMD EPYC).", "search by a learned potential (OrbMol-v2) plus a model of solvation, 2 runs (2 to 6 atoms): 11 to 18 s each on 4 vCPUs (AMD EPYC).", "def2-TZVPD single points in PySCF, in four functionals in SMD water, and in ωB97M-V also in C-PCM and a vacuum, 5 runs (2 to 15 atoms): 11 to 221 s each on 4 vCPUs (AMD EPYC)."]}